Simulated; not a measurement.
{"material": "amorphous Sr₀.₆Mg₀.₄O₁ on 4H-SiC", "family": "amorphous insulators on GaN and silicon carbide", "design": {"channel": "4H-SiC", "host": "Sr", "guest": "Mg", "share": 0.4, "nitrogen": 0}, "what": "one cell of amorphous Sr₀.₆Mg₀.₄O₁", "formula": "Mg22Sr33O55", "method": "Quenched from the melt with the learned potential PET-MAD, which also gave the vibrations, and relaxed with its cell in r²SCAN (our DFT code). The gap with vibrations is from one snapshot, so its difference from the gap at rest is noisy. A gap is at Γ. It passes over one filled level for every 20 anions, and up to as many empty ones that are spread over fewer than ten atoms. The optical permittivity is from r²SCAN in VASP.", "check_against_measurements": {"summary": "Barriers for holes were compared with 18 photoemission values from three groups, mostly of simple oxides on GaN. A change of insulator within one group's values was 0.63 eV off, against 1.03 eV for predicting no change, but among the metal oxides alone it was hardly better than predicting no change. Barriers for electrons failed the same check (1.6 eV off, no better than no change), and oxynitrides, the interface's own dipole and the other properties are unchecked.", "properties": {"barrier for holes": {"bar": "missed, with an error in a change of 0.63 eV, where 0.5 was allowed and predicting no change gives 1.03", "least_change_taken_as_resolved": "0.65 eV"}}, "failed": {"barrier for electrons": "an error in a change of 1.63 eV, against a bar of 0.50 and 1.60 for predicting no change"}}, "known_limit": "Against 12 measured cases on GaN and SiC, ten of this method's conduction edges were within about 0.8 eV, as often high as low. MgO's was about 3 eV too low, and that of an oxide of Al and Ti 1.5 eV too high. So a change in the barrier for electrons between insulators was no better than predicting none.", "caveats": ["By our own rule, a cell is partly crystallised if its cations' strongest Bragg peak is over half a perfect crystal's. Glassy ones have 0.15 to 0.4 of it, and some lie between.", "The hybrid's gaps of these glasses can miss those of real films by about 2 eV either way. Silica's is 9.9 eV against a measured 8.9 (Afanas'ev and Stesmans, 2000), and MgO's barriers on GaN are 2.3 eV for holes and 0.1 for electrons, against a measured 1.2 and 2.8 (Supardan and colleagues, 2019)."], "quench_ps": 13.8, "partly_crystallised": false, "density_g_cm3": 3.901, "optical_permittivity_zz": 3.204, "gap_ev": {"r2scan": 2.736, "hse06": 3.648, "dielectric_dependent_pbe0": 4.895, "dielectric_dependent_pbe0_with_vibrations": 4.664}, "cations": {"Mg": {"anions_around": 4.045, "median_bond_angstrom": 1.988}, "Sr": {"anions_around": 5.455, "median_bond_angstrom": 2.526}}, "largest_force_left_ev_angstrom": 0.032, "structure_from_learned_potential": {"lattice_angstrom": [[12.255, 0.0, 0.0], [0.0, 12.255, 0.0], [0.0, 0.0, 12.255]], "sites_fractional": [["Sr", 0.6322, 0.5826, 0.2228], ["O", 0.5983, 0.9723, 0.4588], ["O", 0.7989, 0.0495, 0.0855], ["Sr", 0.7127, 0.3629, 0.0282], ["O", 0.9899, 0.0457, 0.7012], ["Mg", 0.9946, 0.949, 0.3092], ["O", 0.1976, 0.6672, 0.1621], ["O", 0.9194, 0.3513, 0.3803], ["O", 0.383, 0.4324, 0.7857], ["Sr", 0.0671, 0.2231, 0.6522], ["O", 0.448, 0.9079, 0.9728], ["Mg", 0.5424, 0.3541, 0.2222], ["O", 0.3693, 0.1377, 0.5087], ["Sr", 0.0996, 0.353, 0.9709], ["Mg", 0.1822, 0.524, 0.5239], ["Sr", 0.8365, 0.1216, 0.9136], ["Mg", 0.9403, 0.4, 0.535], ["Sr", 0.7048, 0.6522, 0.7354], ["Mg", 0.8093, 0.3808, 0.2616], ["Mg", 0.0861, 0.7561, 0.2191], ["Mg", 0.7092, 0.1535, 0.1763], ["O", 0.0, 0.0952, 0.2536], ["O", 0.4719, 0.1233, 0.7913], ["Mg", 0.432, 0.5166, 0.6441], ["O", 0.2329, 0.5223, 0.374], ["O", 0.8437, 0.5139, 0.5908], ["O", 0.7004, 0.2476, 0.8715], ["O", 0.7127, 0.6948, 0.3721], ["O", 0.3343, 0.6505, 0.9494], ["O", 0.8395, 0.9013, 0.3038], ["O", 0.1454, 0.2908, 0.2681], ["Mg", 0.924, 0.1439, 0.128], ["Sr", 0.5588, 0.8216, 0.3473], ["O", 0.0594, 0.7571, 0.8158], ["O", 0.5719, 0.2232, 0.1388], ["O", 0.4038, 0.358, 0.305], ["Sr", 0.7042, 0.9044, 0.6101], ["Sr", 0.2301, 0.9994, 0.4047], ["Sr", 0.3664, 0.2697, 0.9162], ["Sr", 0.4416, 0.7802, 0.818], ["Sr", 0.1299, 0.6461, 0.9632], ["Sr", 0.4672, 0.0645, 0.1016], ["O", 0.5994, 0.6955, 0.891], ["O", 0.7925, 0.5028, 0.1644], ["O", 0.1571, 0.5052, 0.8195], ["Sr", 0.9413, 0.7324, 0.485], ["O", 0.3421, 0.8395, 0.4899], ["Mg", 0.3023, 0.5686, 0.8183], ["Sr", 0.1907, 0.7995, 0.6568], ["O", 0.8832, 0.2704, 0.6251], ["O", 0.5383, 0.464, 0.094], ["O", 0.0262, 0.5126, 0.049], ["O", 0.5872, 0.5006, 0.6703], ["Sr", 0.1651, 0.0898, 0.1389], ["Mg", 0.6291, 0.1433, 0.7746], ["O", 0.2953, 0.0891, 0.978], ["Sr", 0.3137, 0.8112, 0.0871], ["Mg", 0.3807, 0.4727, 0.4141], ["Mg", 0.2949, 0.2837, 0.2087], ["O", 0.458, 0.6033, 0.4663], ["O", 0.6575, 0.4049, 0.334], ["O", 0.3312, 0.1196, 0.2451], ["Sr", 0.1512, 0.0699, 0.8482], ["Sr", 0.5512, 0.5143, 0.8952], ["O", 0.8264, 0.2648, 0.1509], ["Sr", 0.2418, 0.2775, 0.4423], ["O", 0.0227, 0.1513, 0.9951], ["O", 0.2024, 0.2563, 0.7929], ["O", 0.9725, 0.684, 0.2899], ["Sr", 0.9166, 0.8807, 0.7893], ["Mg", 0.3867, 0.0133, 0.8704], ["O", 0.3272, 0.4197, 0.5641], ["O", 0.7013, 0.1426, 0.3295], ["Mg", 0.8257, 0.7402, 0.2698], ["O", 0.2753, 0.3534, 0.0663], ["O", 0.6005, 0.9473, 0.1956], ["Sr", 0.582, 0.7926, 0.055], ["Mg", 0.7584, 0.9215, 0.1649], ["Mg", 0.0201, 0.2234, 0.3436], ["Sr", 0.4383, 0.9819, 0.6076], ["Mg", 0.9927, 0.0248, 0.5329], ["Mg", 0.2254, 0.3971, 0.7182], ["Mg", 0.4323, 0.7261, 0.5671], ["O", 0.0547, 0.9035, 0.4564], ["O", 0.0971, 0.4064, 0.5916], ["O", 0.7636, 0.7631, 0.1244], ["Sr", 0.2989, 0.7015, 0.3479], ["Mg", 0.747, 0.0076, 0.3894], ["O", 0.446, 0.7184, 0.2024], ["O", 0.301, 0.9371, 0.7593], ["Sr", 0.7452, 0.2558, 0.4682], ["O", 0.0904, 0.1459, 0.4747], ["O", 0.8442, 0.7711, 0.66], ["Sr", 0.8529, 0.6049, 0.0249], ["Sr", 0.0662, 0.4931, 0.2452], ["Mg", 0.833, 0.1193, 0.6551], ["Sr", 0.4505, 0.263, 0.6448], ["O", 0.835, 0.0438, 0.5172], ["O", 0.7497, 0.0315, 0.7617], ["Sr", 0.3513, 0.5313, 0.1181], ["Sr", 0.6676, 0.5434, 0.4866], ["O", 0.3475, 0.6515, 0.6864], ["O", 0.1007, 0.6518, 0.5633], ["Sr", 0.5062, 0.1251, 0.3597], ["Sr", 0.7439, 0.3775, 0.7251], ["Sr", 0.9995, 0.5845, 0.714], ["O", 0.5453, 0.7996, 0.6481], ["O", 0.6386, 0.2173, 0.6304], ["O", 0.7598, 0.5057, 0.8787], ["O", 0.1417, 0.9011, 0.2245]]}, "structure_after_r2scan": {"lattice_angstrom": [[12.107, 0.391, 0.239], [0.391, 12.446, 0.151], [0.239, 0.151, 12.181]], "sites_fractional": [["Sr", 0.6025, 0.5806, 0.2338], ["O", 0.5997, 0.9708, 0.466], ["O", 0.8102, 0.0589, 0.089], ["Sr", 0.7091, 0.3692, 0.0265], ["O", 0.9997, 0.046, 0.7112], ["Mg", 0.9978, 0.9571, 0.3135], ["O", 0.1917, 0.6707, 0.1518], ["O", 0.913, 0.3602, 0.3768], ["O", 0.3855, 0.4232, 0.7791], ["Sr", 0.0602, 0.2254, 0.6576], ["O", 0.4551, 0.8997, 0.9728], ["Mg", 0.5398, 0.3493, 0.2251], ["O", 0.3672, 0.1348, 0.51], ["Sr", 0.1008, 0.3542, 0.9708], ["Mg", 0.1811, 0.523, 0.5167], ["Sr", 0.8467, 0.1251, 0.9102], ["Mg", 0.9353, 0.4033, 0.5318], ["Sr", 0.7078, 0.6478, 0.7311], ["Mg", 0.8048, 0.3934, 0.2568], ["Mg", 0.0742, 0.7603, 0.2109], ["Mg", 0.7111, 0.1596, 0.1789], ["O", 0.0021, 0.1036, 0.2595], ["O", 0.4728, 0.1167, 0.7916], ["Mg", 0.4336, 0.5113, 0.6372], ["O", 0.2382, 0.5247, 0.3644], ["O", 0.8412, 0.5194, 0.5954], ["O", 0.6939, 0.2474, 0.8767], ["O", 0.7001, 0.6958, 0.356], ["O", 0.34, 0.6316, 0.9436], ["O", 0.8483, 0.8975, 0.3081], ["O", 0.1471, 0.2943, 0.2732], ["Mg", 0.9266, 0.1538, 0.1312], ["Sr", 0.5513, 0.8313, 0.3498], ["O", 0.0605, 0.7529, 0.8136], ["O", 0.5643, 0.2169, 0.1467], ["O", 0.4012, 0.3431, 0.3124], ["Sr", 0.7007, 0.908, 0.6245], ["Sr", 0.2319, 0.0067, 0.4043], ["Sr", 0.3678, 0.2645, 0.9111], ["Sr", 0.4411, 0.7705, 0.8205], ["Sr", 0.1273, 0.6421, 0.9624], ["Sr", 0.4742, 0.0604, 0.0966], ["O", 0.6058, 0.6913, 0.8987], ["O", 0.7739, 0.5151, 0.1605], ["O", 0.1542, 0.5033, 0.8145], ["Sr", 0.9481, 0.7526, 0.482], ["O", 0.3512, 0.8389, 0.4858], ["Mg", 0.3003, 0.5602, 0.8123], ["Sr", 0.1919, 0.7979, 0.6578], ["O", 0.8766, 0.271, 0.6175], ["O", 0.5297, 0.4612, 0.1009], ["O", 0.0241, 0.5122, 0.0532], ["O", 0.5888, 0.5088, 0.6687], ["Sr", 0.1691, 0.0878, 0.1374], ["Mg", 0.6278, 0.1427, 0.7871], ["O", 0.2982, 0.0876, 0.9778], ["Sr", 0.3143, 0.8059, 0.0844], ["Mg", 0.3846, 0.4673, 0.4118], ["Mg", 0.2986, 0.2754, 0.2096], ["O", 0.4589, 0.5932, 0.4647], ["O", 0.649, 0.4039, 0.3367], ["O", 0.3323, 0.111, 0.2433], ["Sr", 0.1567, 0.072, 0.8464], ["Sr", 0.5387, 0.5202, 0.9003], ["O", 0.8202, 0.2734, 0.1552], ["Sr", 0.2382, 0.2817, 0.4471], ["O", 0.0272, 0.161, 0.996], ["O", 0.2056, 0.2555, 0.7862], ["O", 0.9746, 0.6797, 0.2967], ["Sr", 0.9156, 0.8834, 0.7914], ["Mg", 0.392, 0.0062, 0.8708], ["O", 0.3261, 0.4192, 0.5628], ["O", 0.7015, 0.1378, 0.3326], ["Mg", 0.8254, 0.7353, 0.2627], ["O", 0.277, 0.3485, 0.0663], ["O", 0.6075, 0.9459, 0.1946], ["Sr", 0.6002, 0.7959, 0.0571], ["Mg", 0.7719, 0.9287, 0.165], ["Mg", 0.0213, 0.2286, 0.3469], ["Sr", 0.4347, 0.9728, 0.6043], ["Mg", 0.9952, 0.0309, 0.543], ["Mg", 0.2258, 0.3952, 0.7123], ["Mg", 0.4388, 0.7186, 0.5656], ["O", 0.0621, 0.9112, 0.4608], ["O", 0.0938, 0.4071, 0.5833], ["O", 0.7975, 0.7804, 0.1078], ["Sr", 0.287, 0.7079, 0.3521], ["Mg", 0.7492, 0.0038, 0.3972], ["O", 0.444, 0.7272, 0.2075], ["O", 0.3055, 0.9317, 0.7653], ["Sr", 0.7436, 0.2585, 0.4571], ["O", 0.0892, 0.1503, 0.4799], ["O", 0.8475, 0.7716, 0.6647], ["Sr", 0.8458, 0.6038, 0.0144], ["Sr", 0.0636, 0.496, 0.2489], ["Mg", 0.8061, 0.1298, 0.6497], ["Sr", 0.4497, 0.2507, 0.6402], ["O", 0.8349, 0.0381, 0.5243], ["O", 0.7518, 0.0315, 0.7714], ["Sr", 0.3355, 0.5211, 0.1229], ["Sr", 0.6737, 0.5483, 0.4837], ["O", 0.3501, 0.65, 0.6867], ["O", 0.1099, 0.6587, 0.5576], ["Sr", 0.5048, 0.1234, 0.3538], ["Sr", 0.7367, 0.3784, 0.7253], ["Sr", 0.9979, 0.591, 0.7078], ["O", 0.5496, 0.7891, 0.6457], ["O", 0.6487, 0.2101, 0.6358], ["O", 0.7604, 0.4973, 0.8766], ["O", 0.1384, 0.898, 0.2218]]}, "run_times": ["r²SCAN and HSE06 on the channel's crystal in our DFT code (8 atoms): 8 s on 16 vCPUs (Intel Xeon).", "melt, quench and vibrations of the glass with PET-MAD, 6 runs (110 atoms): 2,054 to 2,183 s each on 4 vCPUs (AMD EPYC).", "r²SCAN relaxation of the glass in our DFT code, 6 runs (110 atoms): 175 to 475 s each on 16 vCPUs (Intel Xeon).", "levels of the glass in our DFT code, once with HSE06 and twice with dielectric-dependent PBE0, 6 runs (110 atoms): 543 to 768 s each on 16 vCPUs (Intel Xeon).", "melt and quench of the insulator on the channel with PET-MAD, 10 runs (284 atoms): 494 to 1,545 s each on 16 vCPUs (AMD EPYC, Intel Xeon).", "r²SCAN relaxation of the stack in our DFT code, 10 runs (380 atoms): 333 to 2,062 s each on 16 vCPUs (Intel Xeon)."]}